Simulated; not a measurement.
{"what": "the N 1s XPS line at a defect", "defect": "interstitial H", "place": "0.5 Å into the Si from interface 1, Si(001) under Si₃N₄", "stack": "Si₃N₄ on Si(001)", "series": ["XPS lines: interstitial H in a stack of Si₃N₄ on Si(001), by its depth at interface 1, Si(001) under Si₃N₄"], "model": "The clean cell has 253 atoms and is 11.5 × 11.5 Å in the plane. It repeats 19 Å of Si and 10 Å of amorphous Si₃N₄, with no vacuum. In the plane the Si has r²SCAN's lattice constant (a = 5.444 Å). The film is one small network of about 2.9 g/cm³, which stands in for the glass. 12% of its atoms are H, which its band edges and permittivity leave out. The channel's atoms with one, two and three bonds to N number 1, 6 and 2 at interface 1, and 2, 5 and 3 at interface 2. The cell has one twofold N atom and one fourfold N atom. The cell is one of 48 networks that were annealed by switching bonds under a model of springs, with 18 H atoms on chosen sorts of site. The learned potential PET-MAD relaxed the lowest, and r²SCAN chose among eight for a low energy, a clean gap, a small field in the channel and a usual density. The cell was aged until 47 anneals and pushes with PET-MAD proposed nothing that r²SCAN put 0.01 eV lower. r²SCAN then relaxed its atoms and its period. A real interface has many local structures, and this is only one.", "method": "XPS binding energies by ΔSCF in VASP 6.6.1, with plane waves to 420 eV and PAW potentials, in the screened hybrid HSE06, the meta-GGA r²SCAN and the GGA PBEsol, each self-consistent. A binding energy is the total energy with one core electron taken from one atom, less the ground state's, with the atoms held. The valence electrons relax about the hole. The hole is spherical and has no spin, and the other core electrons are frozen, so there are no multiplets, spin–orbit splittings, satellites or widths. The structures were relaxed beforehand in our DFT code's HSE06. The runs have the one k-point (¼, ¼, ¼). The electron leaves the cell, and the hole's periodic images are removed by this study's own solution of Komsa and Pasquarello's model, with the layers' calculated optical permittivities. That leaves a lone hole at its nearest interface, with the thick layer on each side going on for ever, and with any layer of under 8.5 Å between them as it is. No layer has free carriers. The defect has the lowest form that a search found near its site, from starts that were built by rule or proposed by learned potentials. It's named as it was built, and its bonds show what it became. Only a few of the added and near atoms have a hole. Most near ones were picked for a bond to an added atom or for the largest change of their potential in our DFT code, so they aren't typical. Each charge has the spin that a search for lower electronic states found in our DFT code, and keeps it with the hole. Of the charges that stayed at the defect, those given are up to three that HSE06 has lowest as the Fermi level crosses the gap of Si, with the one at its top, and the neutral one of a bare O vacancy. None under −4 was tried, and those over +4 only for some impurities and added protons. The defect's own images are removed by that model too, with static permittivities, and its cell is lined up with the clean stack at the far atoms. The PAW files are H, N and Si_GW. VASP's warning from BRMIX comes once, as a charged cell's run starts from neutral atoms' densities, and is harmless there. Where mixing didn't settle, a run went on by direct minimisation, and any error from FEXCP is that first try's.", "known_errors": "Against measurements, this study's HSE06 values (r²SCAN's at metals) were off on average by 0.32 eV (28.4%) in 55 shifts of atoms at interfaces or defects (with the right sign in 50 of the 51 of 0.3 eV or more), 0.33 eV (12.1%) in 16 shifts between layers (with the right sign in 16 of the 16 of 0.3 eV or more) and 0.42 eV (42% of a typical shift of 1 eV) in 38 lines counted from another element's or from a metal's Fermi level. Our marks are 25% with nine right signs in ten for each of the first two groups, and 0.5 eV for the third. By those, the first misses. Without GeO₂'s values, whose miss led us to change Ge's PAW file, the first group was 0.29 eV (26.6%) off, and the first misses. 49 more measured values have no calculated one. A measured peak's assignment to a bonding is itself often inferred, and some were measured on another shell, as Ga's and Ge's 3d. As a test of the frozen core, HSE06's shifts between gas molecules were set against all-electron ΔSCF in PySCF: N 1s was, on average over 5 shifts, 0.07 eV (2%) off. In r²SCAN, a cell of twice the area moved six shifts in three clean stacks by up to 0.04 eV (4% of a shift of 1 eV), and a 4 × 4 mesh of k-points by up to 0.01. A shift between two layers includes this model's interface dipole. Its error can only be judged from the band offsets, which have the functional's own error too. In our DFT code's HSE06 its barrier for holes from Si into amorphous Si₃N₄, as a mean over its interfaces, is 0.43 eV (23%) under the median of 5 laboratories' measurements. Over this study's defects the size checks average 0.02, 0.03 and 0.07 eV at charges 0, ±1 and ±2 (about 9, 3 and 6% of the initial-state changes), though far-reaching forms have none. At ±3 and ±4, where few have one, the correction for the defect's images averages 0.4 eV (25%). No higher charge has one, so those are the least sure. ", "notes": ["With the defect in charge +1, the stack's own bond N151–H152 has broken."], "conventions": "A shift is positive where the binding energy is higher, and counts from a layer's mean line in the clean stack: N 1s from that of the amorphous Si₃N₄. A mean line is that of the layer's regular inner atoms, with their mean initial state and the mean screening of up to three of them. A shift's initial-state part is that of the core's Kohn–Sham level in the ground state, and its final-state part is the rest, which comes from how the hole is screened. Each binding energy is calculated as a difference from the same line in a gas, and put on an absolute scale by the measured N 1s at 405.56 eV in NH₃ (as given in Huang, J. Chem. Theory Comput., 20, 7990, 2024). A shift uses no measured value. The valence edge of Si is its bulk's, at the layer's middle in the clean stack, in each functional's own bands, and a crystal's includes spin–orbit coupling. Its distance from this cell's last filled level is our DFT code's, with r²SCAN's for PBEsol. A measurement from the Fermi level is higher by that level's height over the edge. An IAO charge is an atom's charge in our DFT code's intrinsic atomic orbitals, in HSE06, without the hole. Atoms keep their numbers in the clean stack. A depth counts from the plane that divides two layers, which an interface's own atoms can lie on either side of. Both interfaces are Si(001) under Si₃N₄. Added atoms follow the last. A change is an atom's binding energy with the defect, less its own in the clean stack. Places in Å count from the defect's centre, with z across the layers. A size check is what a cell of twice the area, relaxed again, would add to a line's initial-state part, going by the potential at that atom in our DFT code's HSE06. The values don't include it.", "mean_lines_of_the_clean_stack": [{"line": "N 1s", "layer": "amorphous Si₃N₄", "inner_atoms": 18, "of_which_a_hole_counts_in_the_mean": 3, "shift_eV": "the zero", "N 1s binding energy from the valence edge of Si, eV": {"HSE06": 397.28, "r²SCAN": 397.53, "PBEsol": 397.8}, "standard_deviation_of_their_initial_state_shifts_in_PBEsol_eV": 0.38, "slope_of_the_layer's_initial_state_shifts_along_z_in_PBEsol_eV_per_nm": -0.1, "part of the line that is screening by the other layers, in the continuum model, eV": -0.11}], "the_same_atoms_in_the_clean_stack": [{"atom": "N151", "place": "0.5 Å into the Si from interface 1", "bonds_angstrom": {"H152": 1.025, "Si113": 1.755, "Si111": 1.76}, "bond_angles_degrees": [109, 111, 129], "iao_charge": -1.0, "N 1s shift, eV": {"HSE06": 0.04, "r²SCAN": 0.06, "PBEsol": -0.02}, "parts_of_PBEsol's_shift_eV": {"initial_state": 0.31, "final_state": -0.33}}, {"atom": "N227", "place": "1.5 Å into the amorphous Si₃N₄ from interface 1", "bonds_angstrom": {"Si158": 1.751, "Si159": 1.753, "Si118": 1.801}, "bond_angles_degrees": [87, 90, 143], "iao_charge": -1.12, "N 1s shift, eV": {"HSE06": -0.32, "r²SCAN": -0.33, "PBEsol": -0.31}, "parts_of_PBEsol's_shift_eV": {"initial_state": 0.05, "final_state": -0.36}}], "with_the_defect": [{"charge": "+1", "net_spin_moment_mu_B": 0, "Fermi levels at which our DFT code's HSE06 has it lowest of the charges that stayed at the defect, in eV over the valence edge of Si where that layer comes nearest, in a gap of 1.13 eV": [0.0, 1.13], "place": "0.4 Å into the amorphous Si₃N₄ from interface 1", "new_bonds_angstrom": {"N151–H254": 1.02, "H152–N227": 1.03}, "broken_bonds_angstrom": {"N151–H152": 2.21}, "atoms_with_a_hole": [{"atom": "N151", "which": "bonded to the added H", "place": "0.4 Å into the Si from interface 1", "bonds_angstrom": {"H254": 1.017, "Si113": 1.771, "Si111": 1.789}, "bond_angles_degrees": [106, 112, 128], "iao_charge": -0.98, "N 1s shift, eV": {"HSE06": 0.75, "r²SCAN": 0.74, "PBEsol": 0.62}, "parts_of_PBEsol's_shift_eV": {"initial_state": 0.95, "final_state": -0.33}, "change_eV": {"HSE06": 0.7, "r²SCAN": 0.68, "PBEsol": 0.65}, "parts_of_PBEsol's_change_eV": {"initial_state": 0.64, "final_state": 0.01}, "size_check_eV": 0.0}, {"atom": "N227", "which": "3.4 Å from the defect's centre", "place": "1.4 Å into the amorphous Si₃N₄ from interface 1", "bonds_angstrom": {"H152": 1.028, "Si158": 1.839, "Si159": 1.883, "Si118": 1.886}, "iao_charge": -0.93, "N 1s shift, eV": {"HSE06": 1.98, "r²SCAN": 1.92, "PBEsol": 1.75}, "parts_of_PBEsol's_shift_eV": {"initial_state": 1.94, "final_state": -0.19}, "change_eV": {"HSE06": 2.29, "r²SCAN": 2.25, "PBEsol": 2.06}, "parts_of_PBEsol's_change_eV": {"initial_state": 1.89, "final_state": 0.17}, "size_check_eV": 0.02}], "near_atoms_angstrom": {"H254": [0.0, 0.0, 0.0], "N151": [0.6, 0.02, -0.82], "Si111": [0.44, -1.61, -1.56], "Si113": [0.56, 1.59, -1.63], "H152": [2.33, -0.01, 0.56], "H142": [-1.5, 0.05, 1.92], "N127": [0.15, -2.69, -0.25], "H150": [0.61, -1.6, 2.23], "N149": [1.17, -0.88, 2.68], "N248": [0.82, 2.97, -0.55], "N242": [0.53, 1.98, 2.49], "N141": [-1.47, 0.27, 2.91], "Si190": [0.24, 0.46, 3.29], "H128": [0.97, -3.21, 0.06], "N227": [3.23, -0.06, 1.04], "N225": [-3.4, 0.11, -0.74], "Si191": [0.95, 3.12, 1.21]}, "PBEsol's initial-state changes of the near atoms' lines, with no hole, eV": {"N151 1s": 0.64, "Si111 2p": 0.38, "Si113 2p": 0.3, "N127 1s": 0.38, "N149 1s": 0.61, "N248 1s": 0.26, "N242 1s": 0.37, "N141 1s": 0.37, "Si190 2p": 0.41, "N227 1s": 1.89, "N225 1s": 0.36, "Si191 2p": 0.25}}], "agreement_of_the_functionals_on_the_changes": {"margin": 0.1, "all methods": {"on_each_atom's_sign": {"agree": 2, "disagree": 0}, "on_each_pair's_order": {"agree": 1, "disagree": 0}}, "r²SCAN against HSE06": {"on_each_atom's_sign": {"agree": 2, "disagree": 0}, "on_each_pair's_order": {"agree": 1, "disagree": 0}, "mean_difference": -0.03, "mean_absolute_difference_as_percent_of_the_mean_size": 2.0, "mean_absolute_difference_in_changes_between_atoms_as_percent_of_their_mean_size": 1.3}, "PBEsol against HSE06": {"on_each_atom's_sign": {"agree": 2, "disagree": 0}, "on_each_pair's_order": {"agree": 1, "disagree": 0}, "mean_difference": -0.14, "mean_absolute_difference_as_percent_of_the_mean_size": 9.4, "mean_absolute_difference_in_changes_between_atoms_as_percent_of_their_mean_size": 11.3}}, "median minutes for one hole on 32 CPUs, with each functional starting from the last one's orbitals": {"PBEsol": 2.9, "r²SCAN": 3.9, "HSE06": 14.3}, "run_times": ["single points of the ground state in VASP, in PBEsol, then r²SCAN, then HSE06, 2 runs (253 to 254 atoms): 1,359 to 1,877 s each on 32 vCPUs (AMD EPYC).", "single points with a core hole in VASP, in PBEsol, then r²SCAN, then HSE06, 7 runs (253 to 254 atoms): 866 to 1,489 s each on 32 vCPUs (AMD EPYC)."]}